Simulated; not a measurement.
{"formula": "Pd5Zn2Al", "space_group": "Pbam", "property": "Bader charges", "method": {"name": "r²SCAN, with Bader's analysis of the density", "program": "our DFT code", "known_error": "In our tests on over 100 crystals, our DFT code's and VASP's mean charges of an element differed by 0.01 e in the median, and by about 0.3 e at most, in perchlorates, where our DFT code's match a calculation with all the electrons."}, "notes": ["Sites are numbered by element in the order of the structure's list, and are given only where an element's atoms differ by 0.05 e or more.", "A Bader charge is not an oxidation state: in a salt it's usually smaller, and in an alloy it also counts how the atoms share the space.", "Our own script averages the atoms' charges, and gives any maximum of the density on a bond between two like atoms of a non-metal or metalloid to those atoms.", "Electrons between the atoms, as in an electride, count as an atom's unless the density has a maximum there."], "values": {"mean_charges_e": {"Pd": -0.6, "Zn": 0.53, "Al": 1.94}, "charges_of_unlike_sites_e": {"Pd1": -0.54, "Pd2": -0.51, "Pd3": -0.73}, "mean_basin_volumes_Å3": {"Pd": 17.2, "Zn": 11.1, "Al": 5.9}}, "structure": {"cell": {"a": 5.364, "b": 10.362, "c": 4.1}, "sites": [["Pd", "2a", 0, 0, 0], ["Pd", "4g", 0.107, 0.2663, 0], ["Pd", "4h", 0.1771, 0.6084, 0.5], ["Zn", "4h", 0.1605, 0.8628, 0.5], ["Al", "2c", 0, 0.5, 0]], "relaxed_in": "r²SCAN", "starting_structure": "a calculated one from the Alexandria database"}, "ground_state": {"method": "r²SCAN", "program": "our DFT code", "energy_above_hull_meV_per_atom": 0, "magnetic_order": "none"}, "run_times": {"this_property": ["Our DFT code, r²SCAN single point with Bader charges (16 atoms, 378 k-points): 23 s on 16 vCPUs (AMD EPYC)."]}}